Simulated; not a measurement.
{"formula": "Ti2Ta", "space_group": "P-1", "property": "a calculation that gave no result", "of": {"calculation": "magnetocrystalline anisotropy", "settings": {"functional": "r2SCAN", "self-consistent": false}}, "method": {"name": "magnetocrystalline anisotropy, for the crystal as relaxed in r²SCAN", "program": "dft"}, "caution": "The crystal's structure or ground state is in some doubt; see the notes after the results.", "structure": {"cell": {"a": 2.834, "b": 5.485, "c": 7.135, "alpha": 77.86, "beta": 83.66, "gamma": 77.51}, "sites": [["Ti", "2i", 0.0512, 0.4211, 0.3293], ["Ti", "2i", 0.3815, 0.9, 0.3336], ["Ta", "2i", 0.2497, 0.7549, 0.986]], "relaxed_in": "r²SCAN", "starting_structure": "a calculated one from the Alexandria database"}, "ground_state": {"method": "r²SCAN", "program": "dft", "energy_above_hull_meV_per_atom": 71, "magnetic_order": "ferrimagnetic", "kind_of_order_is_decided_in_this_method": false}, "notes_on_the_results": {"notes": ["The anisotropy is not settled, since the spins' response to spin–orbit coupling could not be solved.", "The remaining notes are on the crystal's structure and ground state.", "DFT often gives a metal weak moments that the real one lacks, so this one's may not be real."]}, "run_times": {"this_calculation": ["r²SCAN single point with force-theorem magnetic anisotropy, stopped by an error (6 atoms, 455 k-points, spin-polarised): 85 s on 16 vCPUs (Intel Xeon)."]}}